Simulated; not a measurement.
{"property": "XPS core-level shifts at a defect", "host": "silicon", "formula": "Si", "space_group": "Fd-3m", "defect": "Ge on a site of Si next to an interstitial Cl", "symbol": "Ge_Si–Cl_i(+1)", "charge": 1, "series": ["Core-level shifts of Cl in silicon", "Core-level shifts of Ge in silicon", "Core-level shifts of the host's atoms around a guest on a site of Si next to an interstitial Cl in silicon"], "method": "Every value is calculated by DFT, and not measured, in the plane-wave PAW program VASP 6.6.1. The cell has 216 sites, on a lattice from r²SCAN in our DFT code, with one mean-value k-point, a cutoff of 410 eV, a finer grid for the density than usual and the PAW files Cl_GW, Ge_d_GW and Si_GW. The start is the lowest state of this charge in an earlier search of many sites, shapes and spins, in r²SCAN and HSE06. Its relaxation is in the meta-GGA r²SCAN, as a closed shell. That state's bonds, charges and core levels are used to choose at most three atoms, within 5.5 Å of the defect. On that structure, r²SCAN, the screened hybrid HSE06 and the GGA PBEsol give each one's binding energy as the difference of two total energies (ΔSCF), without and with a whole core hole. Its electron leaves the cell, the valence electrons relax, and the atoms and the other core electrons are held. The hole has no spin, and there is no spin–orbit coupling. Such an energy holds a constant of the PAW file, so only its shift is given, from a reference in the same supercell. Our own code aligns each cell with the perfect one by its far atoms' core levels, and takes out the potential of a charged defect's images, as Kumagai and Oba's point charges (Phys. Rev. B 89, 195205) in the crystal's calculated static permittivity. The warm-ups start from neutral atoms' density, which in a charged cell draws a harmless warning from VASP's mixer (BRMIX).", "definitions": "A positive shift is to a higher binding energy. It's that between two peaks of one sample, with one Fermi level, in the limit of few defects. A defect that moves the Fermi level also moves all the peaks together, which isn't counted. A charged defect's own potential is counted, with no screening by free carriers or by a nearby defect of the other sign. The initial-state part is from the Kohn–Sham core level in the ground state, and the screening part is the rest, which is negative where the electrons screen the hole better than at the reference. The final state is the one that an SCF with a closed shell reached, and there are no satellites, widths or intensities. Few atoms lie beside a dilute defect, so a shift doesn't show that its peak could be seen. A small v is a vacancy.", "lab_check": "This method missed its lab check, whose mark was a mean miss of 25%. On 36 shifts of a host's atom with one or two known bonds changed, r²SCAN's mean miss was 0.63 eV, or 56% of the measured shifts' mean size (59% in HSE06 and 52% in PBEsol). Of the 34 that were measured at 0.3 eV or more, it gave 33 the right sign and 1 almost no shift, but it gave the smaller shift of Si–H in silicon the wrong sign. All are lines of O, C, Si, Ge or As, so no metal's line was checked, and none was measured at a lone defect in a bulk crystal. They are of the same bond at a surface, at an interface or in a film, where its strain, screening and charge differ. Our shift was too large in 13 of the 14 where our defect was charged (mostly O–H), and too small in 15 of the 22 where it was neutral. On 6 shifts between two forms of a guest, mostly in heavily doped or implanted samples, r²SCAN's mean miss was 2.55 eV (89%), with every sign right. Most of that miss is from two shifts in SiO₂ between forms of opposite charge, which it made about 2.5 times too large.", "known_error": "In our tests in r²SCAN, a cell about twice as large moved 35 shifts at 16 charged defects by a mean 0.02 eV (1.5% of their mean size) and at most 0.08, and 12 shifts at 6 neutral ones by a mean 0.04 eV (6%) and at most 0.15, at a deep defect in silicon. A cutoff of 600 eV with harder PAW files for the light elements moved 20 shifts by a mean 0.01 eV (0.7%). Like atoms' core levels in the perfect cells differ by up to 0.04 eV, and mostly by under 0.01, so a shift of under 0.1 eV means little. Searching 61 defects again, with three times the random moves, found a lower state at 7 of their 183 stable charges (4%).", "notes": ["With one k-point, atoms that should be alike beside a deep defect in silicon can differ in their places and shifts, and the most shifted of them is the one given. ", "In our tests on a few gas molecules, the frozen core of this PAW file for Si made Si 2p shifts about 10% larger than all-electron ΔSCF's in PySCF with bonds to F or Cl, and about 20% with bonds to O."], "lines": [{"line": "Cl 2p", "atom": "Cl1", "which": "the defect's own Cl", "neighbours_in_r²SCAN": "2 Si at 2.14 Å", "against": "the line of Cl_i(+1) in the same crystal", "shift_eV": {"r²SCAN": -0.01, "HSE06": -0.01, "PBEsol": -0.01}, "agreement_between_methods": "The three methods agree that it's within 0.1 eV of zero. They span 0.00 eV.", "parts_in_r²SCAN_eV": {"initial_state": -0.01, "screening": 0.0}, "alignment_and_images_included_in_r²SCAN_eV": -0.01, "reference_sites_in_r²SCAN": [{"neighbours": "2 Si at 2.14 Å"}]}, {"line": "Ge 2p", "atom": "Ge2", "which": "the defect's own Ge", "neighbours_in_r²SCAN": "4 Si at 2.36 to 2.41 Å", "against": "the line of Ge_Si(0) in the same crystal", "shift_eV": {"r²SCAN": 0.32, "HSE06": 0.33, "PBEsol": 0.3}, "agreement_between_methods": "The three methods agree on the sign. They span 0.03 eV, or 9% of their mean size.", "parts_in_r²SCAN_eV": {"initial_state": 0.34, "screening": -0.02}, "alignment_and_images_included_in_r²SCAN_eV": 0.26, "reference_sites_in_r²SCAN": [{"neighbours": "4 Si at 2.39 to 2.40 Å"}]}, {"line": "Si 2p", "atom": "Si3", "which": "the Si whose bonds the defect changes most, or one of several such, which is on or near a site of its own, 2.1 Å from the nearest part of the defect", "neighbours_in_r²SCAN": "1 Cl at 2.14 Å, 2 Si at 2.30 to 2.37 Å and 1 Ge at 2.37 Å", "against": "the line of Si in the perfect crystal", "shift_eV": {"r²SCAN": 1.05, "HSE06": 1.11, "PBEsol": 0.94}, "agreement_between_methods": "The three methods agree on the sign. They span 0.17 eV, or 16% of their mean size.", "parts_in_r²SCAN_eV": {"initial_state": 1.08, "screening": -0.03}, "alignment_and_images_included_in_r²SCAN_eV": 0.25, "reference_sites_in_r²SCAN": [{"neighbours": "4 Si at 2.36 Å"}]}], "structure_in_r²SCAN": {"shape": "One Cl lies between the sites, with 2 Si at 2.14 Å. One Ge lies on a 4-fold site of Si, with 4 Si at 2.36 to 2.41 Å. Those two atoms are 3.31 Å apart. Of the host's other atoms, these have drawn apart: Si–Si from 2.36 to 3.95 Å.", "largest_force_eV_per_Å": 0.02, "triplet_above_the_closed_shell_at_this_structure_and_k_point_eV": 1.02, "nearest_and_most_shifted_atoms": {"columns": "atom, x, y and z (Å from the defect's middle), and initial-state shift (eV; Cl 2p, Ge 2p and Si 2p) from its own site in the perfect crystal, or for one of the defect's own atoms from its reference", "rows": ["Cl1 -1.398 -0.352 0.811 -0.01", "Ge2 1.398 0.352 -0.811 +0.34", "Si3 0.330 -1.480 0.252 +1.08", "Si4 -1.917 0.850 2.508 +1.02", "Si5 2.727 -1.046 -2.176 +0.25", "Si6 2.639 1.738 0.696 +0.40", "Si7 -0.156 1.720 -2.038 +0.44", "Si8 -1.413 -2.585 -0.909 +0.35", "Si9 -3.054 1.961 0.748 +0.35", "Si10 -2.973 -0.950 3.561 +0.29", "Si11 -4.193 0.391 -0.654 +0.37", "Si12 -2.809 -1.004 -2.042 +0.38", "Si13 -4.172 -2.307 2.026 +0.38", "Si14 -2.799 -3.705 0.660 +0.35", "Si15 1.330 -2.453 2.083 +0.36", "Si16 -0.073 1.834 3.483 +0.37"]}, "references": {"Cl_i(+1)": "One Cl lies between the sites, with 2 Si at 2.14 Å. Of the host's other atoms, these have drawn apart: Si–Si from 2.36 to 3.95 Å.", "Ge_Si(0)": "One Ge lies on a 4-fold site of Si, with 4 Si at 2.39 to 2.40 Å."}, "primitive_cell_Å": ["0.0000 2.7221 -2.7221", "-2.7221 -2.7221 0.0000", "0.0000 2.7221 2.7221"], "supercell_matrix": [[-3, -6, -3], [-3, 0, 3], [-3, 0, -3]], "nearest_image_Å": 16.3}, "run_times": ["r²SCAN relaxation in VASP, with core levels and a triplet's single point, 3 runs (216 to 217 atoms): 1,030 to 1,789 s each on 16 vCPUs (AMD EPYC).", "r²SCAN relaxation of the perfect cell in VASP, with core levels (216 atoms): 643 s on 16 vCPUs (AMD EPYC).", "r²SCAN single point in VASP, and its Bader charges in critic2 (216 atoms): 1,472 s on 16 vCPUs (AMD EPYC).", "r²SCAN single points without a core hole and with each, in VASP, from a semilocal warm-up, 4 runs (216 to 217 atoms): 648 to 2,654 s each on 16 vCPUs (AMD EPYC, Intel Xeon).", "HSE06 single point without a core hole, in VASP, from a semilocal warm-up, 4 runs (216 to 217 atoms): 1,128 to 1,705 s each on 16 vCPUs (AMD EPYC, Intel Xeon).", "HSE06 single point with a core hole, in VASP, from a semilocal warm-up, 6 runs (216 to 217 atoms): 1,073 to 1,851 s each on 16 vCPUs (AMD EPYC, Intel Xeon).", "PBEsol single points without a core hole and with each, in VASP, from a semilocal warm-up, 4 runs (216 to 217 atoms): 422 to 1,070 s each on 16 vCPUs (AMD EPYC, Intel Xeon).", "PBEsol single point without a core hole, in VASP, from a semilocal warm-up (216 atoms): 143 s on 16 vCPUs (Intel Xeon)."]}